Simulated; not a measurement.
{"formula": "U3Cu2Sb3", "space_group": "P6_3/mmc", "property": "Bader charges", "method": {"name": "r²SCAN, with Bader's analysis of the density", "program": "our DFT code", "known_error": "In our tests on over 100 crystals, our DFT code's and VASP's mean charges of an element differed by 0.01 e in the median, and by about 0.3 e at most, in perchlorates, where our DFT code's match a calculation with all the electrons."}, "notes": ["Sites are numbered by element in the order of the structure's list, and are given only where an element's atoms differ by 0.05 e or more.", "A Bader charge is not an oxidation state: in a salt it's usually smaller, and in an alloy it also counts how the atoms share the space.", "Our own script averages the atoms' charges, and gives any maximum of the density on a bond between two like atoms of a non-metal or metalloid to those atoms.", "Electrons between the atoms, as in an electride, count as an atom's unless the density has a maximum there.", "The values leave out spin–orbit coupling.", "The remaining notes are on the crystal's structure and ground state.", "A partly filled 5f shell has several states in r²SCAN, and a calculation can end in one that is up to 0.1 eV per atom above the lowest, with another gap and another ranking of the magnetic orders. In our tests, r²SCAN's volumes for metals with moments on uranium ran from 4% too small to 7% too large.", "DFT can miss strong correlation in the 5f bands of uranium, so the real states at the Fermi level may be quite different.", "r²SCAN can give a metal moments that are too large, or that the real one lacks, and can choose the wrong order."], "caution": "The crystal's structure or ground state is in some doubt; see the notes after the results.", "structure": {"cell": {"a": 4.44, "c": 23.813}, "sites": [["U", "2c", "1/3", "2/3", 0.25], ["U", "4f", "1/3", "2/3", 0.0787], ["Cu", "4e", 0, 0, 0.1924], ["Sb", "2a", 0, 0, 0], ["Sb", "4f", "1/3", "2/3", 0.6604]], "relaxed_in": "r²SCAN", "starting_structure": "a calculated one from the Materials Project"}, "values": {"mean_charges_e": {"U": 1.47, "Cu": -0.39, "Sb": -1.21}, "charges_of_unlike_sites_e": {"U1": 1.43, "U2": 1.49, "Sb1": -1.55, "Sb2": -1.04}, "mean_basin_volumes_Å3": {"U": 23.9, "Cu": 16.0, "Sb": 33.2}}, "ground_state": {"method": "r²SCAN", "program": "our DFT code", "energy_above_hull_meV_per_atom": 34, "magnetic_order": "ferromagnetic", "kind_of_order_is_decided_in_this_method": false}, "notes_on_the_results": {"notes": ["The remaining notes are on the crystal's structure and ground state.", "The ground state's moments on uranium are the spins alone, without the orbital moments that spin–orbit coupling brings. The real moments on uranium, and their order, may be quite different, and in many such metals they vanish.", "The magnetic order is undecided, since the lowest states are too close to rank with confidence.", "A distortion to a lower symmetry strains the crystal by up to 0.6% and shifts atoms by up to 0.02 Å, which is averaged out in the structure that is given.", "Spin–orbit coupling takes the ground state's density of states at the Fermi level from 0.35 to 0.47 per eV per atom."]}, "run_times": {"this_property": ["Our DFT code, r²SCAN single point with Bader charges (32 atoms, 140 k-points, spin-polarised): 20 min on 16 vCPUs (AMD EPYC)."]}}